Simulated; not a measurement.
{"formula": "GeSi3", "space_group": "P-4m2", "property": "a dopant's or impurity's charge states, levels and formation energy", "of": {"defect": "Co on Si's site", "site": ["Si", "1c", 0.5, 0.5, 0.5]}, "series": ["Guests on Si's site in GeSi3 (P-4m2)", "Co on Si's site in different crystals"], "results": {"r²SCAN": {"method": {"name": "r²SCAN supercell at one k-point, searched from several starting structures in PBEsol, corrected for its size, and set against HSE06's band edges, with the energies of the states that are stable or nearly so from a larger supercell of 96 atoms at four k-points", "program": "VASP 6.6.1 for the supercells and the alignment of the band edges, and our DFT code for the host's permittivities, gap in HSE06 and competing phases, with our own scripts for the search, the relaxations and the size correction", "known_error": "As it's run here, against 45 measured levels of 3d metals on a site (19 in Si or Ge), this method was 0.21 eV off on average, or 17% of the gap (101% at worst), and mostly too high, where guessing mid-gap is 24% off. Any that it didn't find in the gap (8) count as at its edge. That missed our pass mark, since it often mistook the change from one guest to another. As it's run here, 30 levels of 3d metals were 0.19 eV from measured ones on average, or 22% of their mean depth, and mostly too high. Any that it didn't find in the gap (1) count as at its edge. For impurities of all sorts it missed our pass mark in Ge, since it lacked over a fifth of the levels and it often mistook the change from one guest to another: 29 levels were 24% of the gap off on average, and mostly too high. The tests of the method as it's run here weren't blind: the calculation, and our rules for which values count, were refined after results on those cases had been seen, though nothing was fitted to them. With earlier builds and no larger supercell, a blind test passed our mark on 28 levels of Ti to Cu, nearly all in tetrahedral semiconductors, whose depths were 0.18 eV from measured ones on average (21% of the mean depth), though both in gaps of over 3.5 eV were 0.8 eV too high. Formation energies were checked only for 8 interstitial 3d metals in Si, and were 0.43 eV (16%) from measured ones on average, and mostly too low.", "formation_energies": "They are VASP's, all raised by 0.03 eV, which is our DFT code's difference from it on single points at a charge of 0, each with its own elements. That is because VASP's PAW files here are lighter."}, "values": {"host_band_gap_in_HSE06_eV": 0.92, "stable_charges": [1, 0, -1], "transition_levels": [{"charges": "+1/0", "above_valence_band_eV": 0.29}, {"charges": "0/-1"}], "formation_energy_with_fermi_level_at_valence_band_top_eV": {"+1": 2.83, "0": 3.12, "-1": 3.69, "-2": 4.75, "-3": 6.47}, "formation_energy_with_fermi_level_in_mid_gap_eV": 3.12, "growth_for_these_energies": {"favours_the_defect": "most", "chemical_potentials_from_elements_at_0_K_eV": {"Co": -1.23, "Si": 0.0}, "in_equilibrium_with": ["the phases into which the crystal would decompose, in its place", "elemental Si", "solid CoSi₂ from the Materials Project"]}, "unpaired_electrons": {"+1": 0, "0": 1, "-1": 2}}, "bader_charges": {"method": "Bader's partition of r²SCAN's density in our DFT code, on VASP's structures and spins, in units of e. They are usually much smaller than formal charges.", "doubt": "For this defect, or for many in silicon, our DFT code warned of the partition, or left some electrons in basins without a nucleus. So all these charges may be far off.", "by_the_cell's_charge": {"+1": {"guest": -0.68, "atom_that_it_replaces": 0.05, "nearest_neighbours": [{"element": "Si", "count": 4, "in_the_perfect_crystal": 0.17}]}, "0": {"atom_that_it_replaces": 0.05, "nearest_neighbours": [{"element": "Si", "count": 4, "in_the_perfect_crystal": 0.17}]}, "−1": {"guest": -0.43, "atom_that_it_replaces": 0.05, "nearest_neighbours": [{"element": "Si", "count": 4, "mean_charge": 0.36, "in_the_perfect_crystal": 0.17}]}}}, "second_code": {"method": "Our DFT code repeated the stable states in r²SCAN as single points on VASP's structures and spins, with its own PAW files and its own energies of the elements. It then searched each for a lower electronic state, with the spin free and the atoms held. The structures, the band edges, any change in a larger supercell and any hydrogen-like estimate are taken from the first calculation, so those aren't checked.", "levels_above_valence_band": {"(+1/0)": {"VASP_eV": 0.29, "dft_eV": 0.28}, "(0/−1)": {"difference_as_percent_of_the_gap": -2.2}}, "formation_energy_from_the_elements_in_mid_gap": {"VASP_eV": 1.86, "dft_eV": 1.89, "difference_as_percent": 1.3}, "search_by_charge": {"+1": "It found no state more than 0.05 eV lower.", "0": "It found no state more than 0.05 eV lower.", "−1": "It found no state more than 0.05 eV lower."}}, "g0w0": {"method": "Our DFT code ran G₀W₀ from r²SCAN, without spin–orbit coupling, on the host's own cell, with a k-mesh of 4×4×3, and on the defect's closed shells, with the supercell's 48 sites and one k-point. A closed shell's quasiparticle gives the level with the atoms held, and our own code corrects that for the cell's size, taking its charge as a point. VASP's energy of the relaxation that follows is added where an electron leaves, and subtracted where one arrives. A level that takes several electrons at once is the mean of its steps. These levels weren't converged in the cell's size or checked against measurements, and a d or f level can depend strongly on the functional from which G₀W₀ starts.", "host's_gap_eV": 1.05, "levels": {"(+1/0)": {"r²SCAN's_level_as_percent_of_HSE06's_gap": 31, "G₀W₀'s_level_above_its_valence_band_eV": 0.4, "as_percent_of_its_gap": 38, "steps": [{"from_charge": 1, "to_charge": 0, "G₀W₀'s_level_with_the_atoms_held_eV": 0.49, "r²SCAN's_relaxation_energy_eV": 0.18, "change_in_a_larger_supercell_eV": 0.09}]}}}}, "HSE06": {"method": {"name": "HSE06 supercell at one k-point, with the atoms relaxed from where r²SCAN left them after a search in PBEsol, and corrected for its size, with r²SCAN's changes of energy in a larger supercell of 96 atoms at four k-points", "program": "Our DFT code, after the semilocal runs in VASP 6.6.1, with our own scripts for the search, the relaxations and the size correction", "known_error": "As it's run here, against 45 measured levels of 3d metals on a site (19 in Si or Ge), this method was 0.18 eV off on average, or 16% of the gap (101% at worst), where guessing mid-gap is 24% off. Any that it didn't find in the gap (7) count as at its edge. That missed our pass mark, since it often mistook the change from one guest to another. As it's run here, 30 levels of 3d metals were 0.18 eV from measured ones on average, or 21% of their mean depth. Any that it didn't find in the gap (5) count as at its edge. For impurities of all sorts it missed our pass mark in Ge, since it lacked over a fifth of the levels and it often mistook the change from one guest to another: 30 levels were 24% of the gap off on average, and mostly too high. The tests of the method as it's run here weren't blind: the calculation, and our rules for which values count, were refined after results on those cases had been seen, though nothing was fitted to them."}, "values": {"host_band_gap_eV": 0.91, "stable_charges": [1, 0, -1, -2], "transition_levels": [{"charges": "+1/0", "above_valence_band_eV": 0.06, "below_conduction_band_eV": 0.86}, {"charges": "0/-1"}, {"charges": "-1/-2", "below_conduction_band_eV": 0.07}], "capture_of_a_carrier": {"check_of_the_relaxation_energy": {"method": "r²SCAN in VASP, on its own structures, corrected for each cell's size", "in_the_first_supercell_at_one_k_point_eV": 0.15, "in_96_atoms_with_four_k_points_eV": 0.1}, "charge_before": 0, "captures": "electron", "relaxation_energy_eV": 0.13, "mean_phonon_energy_meV": 27, "huang_rhys_factor": 4.9, "emission_width_at_300_K_eV": 0.21}}}, "DD-RSH-CAM": {"method": {"name": "DD-RSH-CAM supercell at one k-point, with the atoms relaxed from where r²SCAN left them after a search in PBEsol, and also from where the other hybrid did, and corrected for its size, with r²SCAN's changes of energy in a larger supercell of 96 atoms at four k-points", "program": "Our DFT code, after the semilocal runs in VASP 6.6.1, with our own scripts for the search, the relaxations and the size correction", "known_error": "As it's run here, against 42 measured levels of 3d metals on a site (19 in Si or Ge), this method was 0.23 eV off on average, or 19% of the gap (89% at worst), where guessing mid-gap is 24% off. Any that it didn't find in the gap (7) count as at its edge. That missed our pass mark, since it often mistook the change from one guest to another. It gave no value for 3 more. As it's run here, 27 levels of 3d metals were 0.44 eV from measured ones on average, or 51% of their mean depth. We count that as a miss. Any that it didn't find in the gap (7) count as at its edge. It gave no value for 3 more, which may be the harder ones. For impurities of all sorts it missed our pass mark in Ge, since it lacked over a fifth of the levels and it often mistook the change from one guest to another: 30 levels were 23% of the gap off on average, and mostly too high. The tests of the method as it's run here weren't blind: the calculation, and our rules for which values count, were refined after results on those cases had been seen, though nothing was fitted to them."}, "values": {"host_band_gap_eV": 0.86, "stable_charges": [1, 0, -1, -2], "transition_levels": [{"charges": "+1/0", "above_valence_band_eV": 0.01, "below_conduction_band_eV": 0.86}, {"charges": "0/-1"}, {"charges": "-1/-2", "below_conduction_band_eV": 0.1}], "capture_of_a_carrier": {"check_of_the_relaxation_energy": {"method": "r²SCAN in VASP, on its own structures, corrected for each cell's size", "in_the_first_supercell_at_one_k_point_eV": 0.15, "in_96_atoms_with_four_k_points_eV": 0.1}, "charge_before": 0, "captures": "electron", "relaxation_energy_eV": 0.1, "mean_phonon_energy_meV": 29, "huang_rhys_factor": 3.3, "emission_width_at_300_K_eV": 0.18}}}}, "formation_energy_from_the_elements_in_mid_gap": {"about": "The guest comes from its element at 0 K, and any atom that it replaces returns to its own, so no compound limits their chemical potentials. The Fermi level is in the middle of HSE06's gap, and each method has its own lowest charge there. The elements have r²SCAN's structures and magnetic orders in each method, but for weak moments and moves worth under 0.05 eV, and any change that r²SCAN found in a larger supercell is added in each. Unless it's noted otherwise, the r²SCAN and rev-vdW-DF2 values are VASP's, shifted by our DFT code's difference from it on single points in r²SCAN. The HSE06 value comes from the same code and supercells as its levels, with no dispersion forces. The rev-vdW-DF2 value comes from single points in VASP on r²SCAN's structures and spins, at each charge within 0.5 eV of the lowest in r²SCAN. HSE06's and rev-vdW-DF2's formation energies haven't been checked against measurements. The charge in mid-gap is 0 in r²SCAN, −1 in HSE06, 0 in rev-vdW-DF2. HSE06's value rests on elemental Co, and a hybrid is poorly suited to a magnetic metal.", "r²SCAN": {"program": "VASP, shifted towards our DFT code", "charge": 0, "energy_eV": 1.89}, "HSE06": {"program": "our DFT code", "charge": -1, "by_charge_with_fermi_level_at_valence_band_top_eV": {"+1": 2.02, "0": 2.08, "−1": 2.42, "−2": 3.27}}, "rev-vdW-DF2": {"program": "VASP, shifted towards our DFT code", "charge": 0, "energy_eV": 1.48}}, "explaining_quantities": {"about": "These are for the first supercell, and the charges that came out stable, except those whose energy is only an estimate. Each functional relaxes from the last one's structure, and stops once it's predicted to gain under 8 meV more (16 in r²SCAN, after its first step), so distances may be a few hundredths of an Å off its own minimum, or still the last one's. One k-point can split bonds that should be equal, by as much as 6% for a soft centre in a narrow gap, and so a splitting of that size doesn't show a real distortion. A guest's move off its site may be false too. Orbitals are Kohn–Sham ones at the supercell's one k-point, which misses the band edges, and count from that functional's own valence-band top with no correction for the cell's charge, so they aren't transition levels. The nearest atoms needn't all be bonded.", "host_band_edges_on_r²SCAN's_structure_with_the_mean_potentials_aligned": {"r²SCAN": {"valence_band_top_eV": 0.0}, "HSE06": {"valence_band_top_eV": -0.23, "conduction_band_bottom_eV": 0.69}}, "host_static_permittivity_in_r²SCAN_principal_values": [12.4, 12.4, 12.4], "r²SCAN": {"moments_and_shares": "within VASP's atomic spheres", "nearest_atoms_of_the_replaced_atom_Å": {"Si": [2.36, 2.36, 2.36, 2.36]}, "by_charge": {"+1": {"nearest_atoms_Å": {"Si": [2.22, 2.23, 2.24, 2.25]}, "guest_off_its_site_Å": 0.12, "the_cell's_moment_μB": 0, "highest_filled_orbital": {"eV": -0.52, "percent_on_the_guest": 16}, "lowest_empty_orbital": {"percent_on_the_guest": 49}}, "0": {"nearest_atoms_Å": {"Si": [2.22, 2.22, 2.23, 2.24]}, "guest_off_its_site_Å": 0.04, "largest_move_of_a_host_atom_Å": 0.17, "the_cell's_moment_μB": 1, "moment_on_the_guest_μB": 0.7, "highest_filled_orbital": {"eV": -0.1, "percent_on_the_guest": 35}, "lowest_empty_orbital": {"eV": 0.54, "percent_on_the_guest": 39}}, "-1": {"nearest_atoms_Å": {"Si": [2.22, 2.22, 2.25, 2.25]}, "guest_off_its_site_Å": 0.02, "largest_move_of_a_host_atom_Å": 0.17, "the_cell's_moment_μB": 2, "moment_on_the_guest_μB": 1.22, "highest_filled_orbital": {"percent_on_the_guest": 33}, "lowest_empty_orbital": {"eV": 0.69, "percent_on_the_guest": 31}}}}, "HSE06": {"moments_and_shares": "Hirshfeld's and Voronoi's, in our DFT code", "nearest_atoms_of_the_replaced_atom_Å": {"Si": [2.36, 2.36, 2.36, 2.36]}, "by_charge": {"+1": {"nearest_atoms_Å": {"Si": [2.34, 2.35, 2.35, 2.35]}, "guest_off_its_site_Å": 0.06, "largest_move_of_a_host_atom_Å": 0.06, "the_cell's_moment_μB": 0, "moment_on_the_guest_μB": 1.52, "highest_filled_orbital": {"eV": -0.42, "percent_on_the_guest": 9}, "lowest_empty_orbital": {"eV": 0.41, "percent_on_the_guest": 17}}, "0": {"nearest_atoms_Å": {"Si": [2.31, 2.31, 2.32, 2.34]}, "guest_off_its_site_Å": 0.03, "largest_move_of_a_host_atom_Å": 0.13, "the_cell's_moment_μB": 1, "moment_on_the_guest_μB": 1.74, "highest_filled_orbital": {"eV": -0.21, "percent_on_the_guest": 14}, "lowest_empty_orbital": {"eV": 0.67, "percent_on_the_guest": 17}}, "-1": {"nearest_atoms_Å": {"Si": [2.32, 2.32, 2.32, 2.32]}, "guest_off_its_site_Å": 0.02, "largest_move_of_a_host_atom_Å": 0.1, "the_cell's_moment_μB": 2, "moment_on_the_guest_μB": 2.01, "highest_filled_orbital": {"eV": 0.07, "percent_on_the_guest": 14}, "lowest_empty_orbital": {"eV": 0.86, "percent_on_the_guest": 14}}, "-2": {"nearest_atoms_Å": {"Si": [2.31, 2.31, 2.31, 2.31]}, "guest_off_its_site_Å": 0.01, "largest_move_of_a_host_atom_Å": 0.06, "the_cell's_moment_μB": 3, "moment_on_the_guest_μB": 2.23, "highest_filled_orbital": {"eV": 0.38, "percent_on_the_guest": 12}, "lowest_empty_orbital": {"eV": 1.6, "percent_on_the_guest": 5}}}}, "DD-RSH-CAM": {"moments_and_shares": "Hirshfeld's and Voronoi's, in our DFT code", "nearest_atoms_of_the_replaced_atom_Å": {"Si": [2.36, 2.36, 2.36, 2.36]}, "by_charge": {"+1": {"nearest_atoms_Å": {"Si": [2.46, 2.46, 2.48, 2.48]}, "guest_off_its_site_Å": 0.02, "largest_move_of_a_host_atom_Å": 0.11, "the_cell's_moment_μB": 0, "moment_on_the_guest_μB": 2.32, "highest_filled_orbital": {"percent_on_the_guest": 5}, "lowest_empty_orbital": {"eV": 0.31, "percent_on_the_guest": 13}}, "0": {"nearest_atoms_Å": {"Si": [2.42, 2.42, 2.45, 2.46]}, "guest_off_its_site_Å": 0.01, "largest_move_of_a_host_atom_Å": 0.12, "the_cell's_moment_μB": 1, "moment_on_the_guest_μB": 2.47, "highest_filled_orbital": {"eV": -0.18, "percent_on_the_guest": 5}, "lowest_empty_orbital": {"eV": 0.49, "percent_on_the_guest": 12}}, "-1": {"nearest_atoms_Å": {"Si": [2.4, 2.41, 2.42, 2.43]}, "guest_off_its_site_Å": 0.01, "largest_move_of_a_host_atom_Å": 0.09, "the_cell's_moment_μB": 2, "moment_on_the_guest_μB": 2.62, "highest_filled_orbital": {"eV": 0.01, "percent_on_the_guest": 12}, "lowest_empty_orbital": {"percent_on_the_guest": 10}}, "-2": {"nearest_atoms_Å": {"Si": [2.39, 2.39, 2.4, 2.4]}, "guest_off_its_site_Å": 0.0, "largest_move_of_a_host_atom_Å": 0.06, "the_cell's_moment_μB": 3, "moment_on_the_guest_μB": 2.74, "highest_filled_orbital": {"eV": 0.3, "percent_on_the_guest": 9}, "lowest_empty_orbital": {"eV": 1.53, "percent_on_the_guest": 2}}}}}, "structure": {"host": {"relaxed_in": "r²SCAN", "relaxed_by": "our DFT code", "cell": {"a": 3.886, "c": 5.493}, "sites": [["Ge", "1a", 0, 0, 0], ["Si", "1c", 0.5, 0.5, 0.5], ["Si", "2g", 0, 0.5, 0.2549]], "starting_structure": "an ordered model of a disordered alloy, made by putting other elements into a structure from the Materials Project or the Crystallography Open Database and relaxing it with the learned potential PET-OMat"}, "defect_in_r²SCAN": {"supercell_vectors_Å": [[-3.886, -7.771, -5.493], [3.886, -7.771, 5.493], [-7.771, 3.886, 5.493]], "the_16_nearest_atoms_from_the_guest_by_charge_Å": {"+1": [["Si", -1.78, 0.01, -1.33], ["Si", 1.77, 0.0, -1.36], ["Si", -0.03, 1.92, 1.15], ["Si", -0.02, -1.94, 1.15], ["Ge", 1.91, 1.92, 2.58], ["Ge", 1.91, -1.94, 2.59], ["Ge", -1.95, -1.93, 2.6], ["Ge", -1.95, 1.93, 2.61], ["Si", 3.82, -0.01, -0.11], ["Si", -3.85, 0.01, -0.09], ["Ge", 1.9, -1.93, -2.84], ["Si", 0.0, 3.92, -0.14], ["Ge", 1.9, 1.93, -2.83], ["Si", -0.02, -3.92, -0.16], ["Ge", -1.93, -1.93, -2.84], ["Ge", -1.92, 1.94, -2.84]], "0": [["Si", -1.91, 0.01, -1.14], ["Si", 1.9, 0.0, -1.15], ["Si", -0.02, 1.83, 1.26], ["Si", 0.0, -1.85, 1.26], ["Ge", 1.93, -1.91, -2.65], ["Ge", 1.93, 1.92, -2.65], ["Ge", -1.94, -1.91, -2.67], ["Ge", -1.94, 1.93, -2.67], ["Ge", 1.91, 1.92, 2.72], ["Ge", 1.91, -1.93, 2.73], ["Ge", -1.92, -1.92, 2.74], ["Ge", -1.93, 1.92, 2.74], ["Si", -0.02, 3.88, 0.02], ["Si", 0.0, -3.88, 0.0], ["Si", -3.93, 0.01, 0.05], ["Si", 3.94, -0.01, 0.04]], "-1": [["Si", 0.0, 1.79, 1.31], ["Si", 0.0, -1.78, 1.33], ["Si", -1.85, 0.03, -1.27], ["Si", 1.86, 0.03, -1.26], ["Si", -0.01, -3.8, 0.01], ["Si", 0.0, 3.82, 0.0], ["Ge", 1.94, -1.89, -2.73], ["Ge", -1.95, -1.91, -2.73], ["Ge", 1.94, 1.93, -2.73], ["Si", -3.87, 0.02, -0.03], ["Ge", -1.92, -1.93, 2.76], ["Ge", 1.92, -1.93, 2.76], ["Ge", 1.92, 1.96, 2.74], ["Ge", -1.92, 1.96, 2.74], ["Ge", -1.95, 1.94, -2.73], ["Si", 3.88, 0.03, -0.01]]}}}, "notes": {"on all the methods": ["Charges from +1 to −3 were calculated, in a supercell of 48 atoms whose images lie 10.3 Å apart. There, at one mean-value k-point, away from Γ, VASP relaxed 69 defect structures with PBEsol, and then, with r²SCAN, the best at each charge that the defect held. A relaxation stops, often at its first step in the second functional, once it is predicted to gain under 4 meV more in the first or 8 meV in the second (16 after its first step), and that gain is counted. One that runs out of steps may have up to 50 meV left. The size correction (after Kumagai and Oba) uses a static permittivity of 12.4. Of the structures in PBEsol, 16 began from random distortions on the reported site, at charges of +1, 0, −1 and −2. Where PBEsol left other forms near the best there, the lowest few were relaxed in r²SCAN too. That stage found no clearly lower state that is counted. At the end the best structure on the reported site was also tried with the net moment that a hybrid had found in a first pass: 2 μB at −1. That one was relaxed in r²SCAN in the first supercell and, if it was sound there, in the larger one, which decides. That lowered r²SCAN's own state by 0.07 eV at −1. No such find was supplied at other charges, whose changes in the larger supercell stay as they were. Any other site is compared with this one as it was before those finds. Each of two sites of Si had its own search through the charges. The numbers here are for the site Si1, on which the defect costs least in r²SCAN, to within 0.05 eV, at a charge of 0.", "The levels on the other site are only for information, and are from r²SCAN's energies in the first supercell, counted from HSE06's valence-band top. On Si2 it costs 0.08 eV more in mid-gap, and has (+1/0) at 0.22 eV; (0/−1) at 0.60 eV.", "Only the nearest neighbours are listed, so longer bonds may be left out.", "An element's sites are numbered in the order in which the structure lists them.", "Every value leaves out spin–orbit coupling, which in r²SCAN narrows the host's gap by 0.04 eV (7%).", "The host was relaxed with its symmetry kept. On a coarser k-mesh that both codes took, VASP's gap with the supercell's PAW files differs from our DFT code's in HSE06 by +0.010 eV (+1.1%), and in DD-RSH-CAM by +0.031 eV (+3.5%).", "DD-RSH-CAM's share of exact exchange comes from the electronic permittivity in r²SCAN, and wasn't made self-consistent. Fitted to the screening in the random-phase approximation on r²SCAN's bands, its inverse range is 1.23 Å⁻¹.", "The search can still miss a lower structure. In 91 settled defects of a random sample, twelve further random starting structures at each charge that they held lowered the least energy at some Fermi level by over 0.1 eV in 11, in r²SCAN's first supercell. The median of those falls was 0.4 eV (17% of the gap), and the largest 1.9 eV. Counting unstable charges too, 27 of 424 states fell by over 0.1 eV. This record's values include no such further random structures.", "To scale any error here, 0.1 eV is 11% of this crystal's gap in HSE06. The tests and other runs of ours that the methods' notes cite mostly used earlier builds of the programs."], "on r²SCAN": ["Aligned by the mean electrostatic potential, HSE06's valence-band top lies 0.23 eV below r²SCAN's, and its conduction-band bottom 0.12 eV above r²SCAN's, whose gap is 0.57 eV with the supercell's settings. Unless it is said below, a deep level stays put while those edges move, so its depth changes by that edge's shift.", "With r²SCAN, VASP also relaxed the states that are stable or nearly so in a larger supercell, of 96 atoms whose images lie 13.5 Å apart, and corrected them likewise. That changed their energies by +0.17 eV at +1, +0.26 eV at 0, +0.11 eV at −1 and 0.00 eV at −2. In that cell they and the perfect crystal were last relaxed with four k-points in place of one, which by itself changed their energies by up to 0.20 eV. The results include those changes, while the structures and the relaxation that follows a capture are the first cell's. Any other charge takes the change of the nearest one that was repeated. Counting from the valence-band top, the first cell alone gave (+1/0) at 0.20 eV; (0/−1) at 0.71 eV. A still larger cell might move (0/−1) and the formation energy by up to as much again, either way.", "At a charge of −1, with two unpaired electrons and 80% of the atoms' spin on one Co, it has 4 Si at 2.22 to 2.25 Å, where Si had 4 Si at 2.36 Å. At a charge of 0, with one unpaired electron and 77% of the atoms' spin on one Co, it has 4 Si at 2.23 Å, where Si had 4 Si at 2.36 Å. At a charge of +1, it has 4 Si at 2.22 to 2.25 Å, where Si had 4 Si at 2.36 Å.", "These energies put the crystal 8 meV per atom above its competing phases of other formulas, which is within the functional's error, so it is taken as level with them, which narrows the chemical potentials' range or fixes them.", "At a charge of −1 the defect can capture a hole from the valence-band top, which frees 0.57 eV. The atoms then move, by 2.0 amu^½ Å in mass-weighted distance, and give 0.14 eV to phonons. By the forces that set off that motion, the phonons' mean energy is 30 meV. Any error in HSE06's gap passes into these energies. This isn't the light of a transition within Co's own d or f shells, which wasn't calculated. In our tests of an earlier version of this method in GaN, emission peaks were 0.15 to 0.9 eV too low, or 4 to 26% of its gap. In r²SCAN a larger supercell with four k-points makes the relaxation energy 57% lower. If the defect's level is nearly degenerate, those four can hide a real Jahn–Teller distortion, and that cell's value may itself be too low. Neither cell's value is known to be right. This capture's own is the first cell's, so it and the distance, Huang–Rhys factor, barrier and emission that go with it can't be trusted. The zero-phonon line doesn't depend on it.", "Where Co has a partly filled d or f shell, its levels are less sure, since r²SCAN misplaces such a shell.", "The size correction reaches 1.5 eV in the first supercell, so the energy at a charge of −3 is less sure.", "The chemical potentials rest on energies at 0 K in r²SCAN, by our DFT code, of the elements, the host and any competing phases, each relaxed within its symmetry and searched for lower magnetic states in small cells. Those phases were picked from lists of known and predicted crystals by earlier calculations and learned potentials' estimates, so one may have been missed. Unmeasured cells that seem to be only the host with a little of the guest weren't counted."], "on HSE06": ["Our DFT code then relaxed the perfect cell and seven of the defect's structures in HSE06, on the same lattice. The perfect cell's atoms hardly moved. The valence-band top and the gap of 0.91 eV are HSE06's by our DFT code for the crystal's own cell, whose atoms were relaxed likewise, but on a k-mesh and with its symmetry kept. That narrowed the gap by 0.01 eV.", "At each structure's end our DFT code searched for a lower electronic state, with the net spin free. The atoms were held in that search, so it can miss a state that is lower only once they have moved. At a charge of +1 the state that counts is that search's, with opposed moments and no net spin, and lies 0.19 eV below the state with no net spin from which the search began, which is part of its gain on relaxing.", "With r²SCAN, VASP also relaxed the states that are stable or nearly so in a larger supercell, of 96 atoms whose images lie 13.5 Å apart, and corrected them likewise. That changed their energies by +0.17 eV at +1, +0.26 eV at 0, +0.11 eV at −1 and 0.00 eV at −2. In that cell they and the perfect crystal were last relaxed with four k-points in place of one, which by itself changed their energies by up to 0.20 eV. HSE06 wasn't run in that cell, and its energies at those charges are given the same changes. A still larger cell might move a level by up to as much again, either way. Any other charge takes the change of the nearest one that was repeated.", "As the Fermi level rises through the gap, the defect's charge goes from +1 to 0, then −1, then −2. (+1/0) lies 0.06 eV above the valence-band top and 0.86 eV below the conduction-band bottom. (0/−1) lies 0.34 eV above the valence-band top and 0.57 eV below the conduction-band bottom. (−1/−2) lies 0.85 eV above the valence-band top and 0.07 eV below the conduction-band bottom.", "Counting from the valence-band top, the study from r²SCAN's energies, in HSE06's gap of 0.92 eV on r²SCAN's structure, has (+1/0) at 0.29 eV; (0/−1) at 0.57 eV.", "At a charge of −1, with two unpaired electrons and 82% of the atoms' spin on one Co, it has 4 Si at 2.32 Å, where Si had 4 Si at 2.36 Å. At a charge of 0, with one unpaired electron and 69% of the atoms' spin on one Co, it has 4 Si at 2.32 Å, where Si had 4 Si at 2.36 Å. At a charge of −2, with three unpaired electrons and 74% of the atoms' spin on one Co, it has 4 Si at 2.31 Å, where Si had 4 Si at 2.36 Å. At a charge of +1, it has 4 Si at 2.35 Å, where Si had 4 Si at 2.36 Å.", "The defect's own relaxation in HSE06 gained 0.19 eV at +1, 0.12 eV at 0, 0.14 eV at −1, 0.15 eV at −2 and 0.10 eV at −3.", "At a charge of 0 the defect can capture an electron from the conduction-band bottom, which frees 0.57 eV. The atoms then move, by 2.2 amu^½ Å in mass-weighted distance, and give 0.13 eV to phonons, so the emission peaks at 0.44 eV. By the forces that set off that motion, the phonons' mean energy is 27 meV, and so the Huang–Rhys factor is 4.9. That makes the band 0.14 eV wide at half its height in the cold, and 0.21 eV at 300 K. The two states' parabolas cross 0.35 eV up, which is the classical barrier to capture without light. Any error in HSE06's gap passes into these energies. Stiff modes rule the phonons' mean energy, so the Huang–Rhys factor is a lower bound. This isn't the light of a transition within Co's own d or f shells, which wasn't calculated. This hybrid's light, as it's calculated here, wasn't checked against measurement.", "Where Co has a partly filled d or f shell, its levels are less sure, since its starting structures and spins come from semilocal functionals, and a hybrid too can misplace such a shell. That near the conduction-band bottom, and at so high a charge, (−1/−2) may not lie in the gap at all, given the error of the correction for the cell's size.", "The level (+1/0) lies so near the valence-band top that the charge +1 may not be stable."], "on DD-RSH-CAM": ["Our DFT code then relaxed the perfect cell and eight of the defect's structures in DD-RSH-CAM, on the same lattice. The perfect cell's atoms hardly moved. The valence-band top and the gap of 0.86 eV are DD-RSH-CAM's by our DFT code for the crystal's own cell, whose atoms were relaxed likewise, but on a k-mesh and with its symmetry kept. That narrowed the gap by 0.03 eV. DD-RSH-CAM's share of exact exchange falls from 100% at short range to 8% at long range, which is the inverse of the crystal's electronic permittivity, and is half way between at 0.4 Å.", "At each structure's end our DFT code searched for a lower electronic state, with the net spin free. The atoms were held in that search, so it can miss a state that is lower only once they have moved. At a charge of −1 the state that counts is that search's, with two unpaired electrons, and lies 2.46 eV below the state with no net spin from which the search began, which is part of its gain on relaxing. At a charge of −3 it found a state 0.42 eV lower, with a net moment of 2.0 μB, which isn't counted, since a carrier is in a band or a wide orbital there, which gains too much by exchange with itself in so small a cell.", "At a charge of +1 the defect was also relaxed from the structure and spin that it has in HSE06, which gave the state that counts, whose gain on relaxing is from there.", "With r²SCAN, VASP also relaxed the states that are stable or nearly so in a larger supercell, of 96 atoms whose images lie 13.5 Å apart, and corrected them likewise. That changed their energies by +0.17 eV at +1, +0.26 eV at 0, +0.11 eV at −1 and 0.00 eV at −2. In that cell they and the perfect crystal were last relaxed with four k-points in place of one, which by itself changed their energies by up to 0.20 eV. DD-RSH-CAM wasn't run in that cell, and its energies at those charges are given the same changes. A still larger cell might move a level by up to as much again, either way. Any other charge takes the change of the nearest one that was repeated.", "As the Fermi level rises through the gap, the defect's charge goes from +1 to 0, then −1, then −2. (+1/0) lies 0.01 eV above the valence-band top and 0.86 eV below the conduction-band bottom. (0/−1) lies 0.24 eV above the valence-band top and 0.63 eV below the conduction-band bottom. (−1/−2) lies 0.76 eV above the valence-band top and 0.10 eV below the conduction-band bottom.", "Counting from the valence-band top, the study from r²SCAN's energies, in HSE06's gap of 0.9 eV, has (+1/0) at 0.29 eV; (0/−1) at 0.57 eV. That puts (+1/0) 0.63 eV and (0/−1) 0.35 eV below HSE06's conduction-band bottom.", "At a charge of −1, with two unpaired electrons and 81% of the atoms' spin on one Co, it has 4 Si at 2.40 to 2.43 Å, where Si had 4 Si at 2.36 Å. At a charge of 0, with one unpaired electron and 63% of the atoms' spin on one Co, it has 4 Si at 2.42 to 2.46 Å, where Si had 4 Si at 2.36 Å. At a charge of −2, with three unpaired electrons and 91% of the atoms' spin on one Co, it has 4 Si at 2.40 Å, where Si had 4 Si at 2.36 Å. At a charge of +1, it has 4 Si at 2.47 Å, where Si had 4 Si at 2.36 Å.", "The defect's own relaxation in DD-RSH-CAM gained 0.25 eV at +1, 0.77 eV at 0, 2.57 eV at −1, 0.66 eV at −2 and 0.39 eV at −3.", "At a charge of 0 the defect can capture an electron from the conduction-band bottom, which frees 0.63 eV. The atoms then move, by 1.6 amu^½ Å in mass-weighted distance, and give 0.10 eV to phonons, so the emission peaks at 0.53 eV. By the forces that set off that motion, the phonons' mean energy is 29 meV, and so the Huang–Rhys factor is 3.3. That makes the band 0.13 eV wide at half its height in the cold, and 0.18 eV at 300 K. The two states' parabolas cross 0.72 eV up, which is the classical barrier to capture without light. Any error in DD-RSH-CAM's gap passes into these energies. Stiff modes rule the phonons' mean energy, so the Huang–Rhys factor is a lower bound. This isn't the light of a transition within Co's own d or f shells, which wasn't calculated. This hybrid's light, as it's calculated here, wasn't checked against measurement.", "Where Co has a partly filled d or f shell, its levels are less sure, since its starting structures and spins come from semilocal functionals, and a hybrid too can misplace such a shell. That near the conduction-band bottom, and at so high a charge, (−1/−2) may not lie in the gap at all, given the error of the correction for the cell's size.", "The charge 0 is stable by only 0.11 eV, which is within this method's error, so it may not be stable at all. The level (+1/0) lies so near the valence-band top that the charge +1 may not be stable."]}, "run_times": ["HSE06 single point, with a search for lower states, in our DFT code, 2 runs (48 atoms): 99 to 196 s each on 8 vCPUs (AMD EPYC).", "HSE06 relaxation, with a search for lower states, in our DFT code, 8 runs (48 atoms): 67 to 957 s each on 8 vCPUs (AMD EPYC, Intel Xeon).", "HSE06 band edges of the host in our DFT code, 2 runs (4 atoms): 6 s each on 16 vCPUs (AMD EPYC).", "HSE06 relaxation of the host's own cell in our DFT code (4 atoms): 11 s on 8 vCPUs (Intel Xeon).", "DD-RSH-CAM single point, with a search for lower states, in our DFT code, 2 runs (48 atoms): 122 to 317 s each on 8 vCPUs (AMD EPYC).", "DD-RSH-CAM relaxation, with a search for lower states, in our DFT code, 9 runs (48 atoms): 116 to 3,142 s each on 8 vCPUs (AMD EPYC, Intel Xeon).", "DD-RSH-CAM band edges of the host in our DFT code, 2 runs (4 atoms): 6 to 7 s each on 16 vCPUs (AMD EPYC).", "DD-RSH-CAM relaxation of the host's own cell in our DFT code (4 atoms): 11 s on 8 vCPUs (AMD EPYC).", "HSE06 single point of a reference in our DFT code, 2 runs (2 atoms): 7 to 239 s each on 8 vCPUs (AMD EPYC).", "r²SCAN single point, with a search for lower states, in our DFT code, 4 runs (48 atoms): 46 to 133 s each on 8 vCPUs (Intel Xeon).", "r²SCAN single point of a reference in our DFT code, 2 runs (2 atoms): 3 to 28 s each on 8 vCPUs (AMD EPYC).", "G₀W₀ of the host in our DFT code (4 atoms): 12 s on 16 vCPUs (Intel Xeon).", "G₀W₀ of a doped supercell in our DFT code (48 atoms): 75 s on 16 vCPUs (Intel Xeon)."]}